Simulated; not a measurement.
{"formula": "C15H11NO", "space_group": "P-1", "property": "relaxed structure and formation energy", "method": {"name": "r²SCAN+rVV10", "program": "dft", "known_error": "On molecular and organic crystals with hydrogen in our tests, none with a Hubbard U, it put 14 formation energies 0.1 eV per atom below their measured enthalpies, and made volumes 5% too small, on average. Its competing phases and elements may have used any of our builds. Put on one zero, their energies agreed within 0.13 meV per atom in nine of ten, but about one magnetic run in fifty ended in another state."}, "notes": ["The hull is built from a list of measured and predicted phases of these elements, in the same method. Most of those were relaxed by a learned potential and then loosely by DFT, which in a few left the potential's cell as it was.", "The formation energy leaves out zero-point energy, which matters with so much hydrogen, and in our tests those of compounds rich in N–H bonds lay 0.06 to 0.19 eV per atom below their measured enthalpies.", "The cohesive energy is relative to free atoms, and not to free molecules.", "An organic compound can lie far above the hull and still keep, since its bonds change only over high barriers.", "The groups are judged by their atoms' distances, and leave out bonds to metals.", "A label such as C1 counts that element's sites, in the structure's order.", "The formation energy is relative to graphite, H₂ molecules, O₂ molecules and N₂ molecules.", "Our list of phases has no other structure of this formula, so none was compared.", "In a crystal of molecules, the gap in r²SCAN+rVV10 was typically 35 to 45% narrower than by G₀W₀ in our tests."], "structure": {"cell": {"a": 3.728, "b": 11.786, "c": 12.173, "alpha": 106.4, "beta": 94.36, "gamma": 92.33}, "sites": [["C", "2i", 0.0279, 0.175, 0.2979], ["C", "2i", 0.029, 0.7063, 0.6883], ["C", "2i", 0.0524, 0.9079, 0.8089], ["C", "2i", 0.17, 0.6691, 0.7811], ["C", "2i", 0.1935, 0.8714, 0.9014], ["C", "2i", 0.2323, 0.3912, 0.8668], ["C", "2i", 0.2324, 0.5439, 0.7676], ["C", "2i", 0.2539, 0.7531, 0.888], ["C", "2i", 0.3529, 0.4694, 0.672], ["C", "2i", 0.3684, 0.3116, 0.7667], ["C", "2i", 0.3804, 0.8431, 0.4251], ["C", "2i", 0.4242, 0.351, 0.6693], ["C", "2i", 0.4379, 0.1959, 0.7668], ["C", "2i", 0.4463, 0.7292, 0.4264], ["C", "2i", 0.4391, 0.8813, 0.3284], ["H", "2i", 0.0444, 0.3586, 0.3943], ["H", "2i", 0.0028, 1.0003, 0.82], ["H", "2i", 0.0605, 0.5571, 0.9298], ["H", "2i", 0.1414, 0.1483, 0.3707], ["H", "2i", 0.258, 0.9355, 0.9849], ["H", "2i", 0.2784, 0.9036, 0.4993], ["H", "2i", 0.3735, 0.7258, 0.9596], ["H", "2i", 0.3916, 0.1695, 0.8432], ["H", "2i", 0.4101, 0.5025, 0.6003], ["H", "2i", 0.3978, 0.7003, 0.5013], ["H", "2i", 0.387, 0.971, 0.3283], ["O", "2i", 0.1675, 0.3622, 0.9542], ["N", "2i", 0.1727, 0.503, 0.86]], "relaxed_in": "r²SCAN+rVV10", "before_relaxation": {"source": "a measured one from the Crystallography Open Database", "space_group": "P-1", "cell": {"a": 3.869, "b": 12.017, "c": 12.321, "alpha": 106.65, "beta": 94.14, "gamma": 90.58}, "sites": [["C", "2i", 0.0206, 0.1791, 0.2939], ["C", "2i", 0.0319, 0.7045, 0.6929], ["C", "2i", 0.0662, 0.9015, 0.8091], ["C", "2i", 0.1737, 0.6674, 0.7831], ["C", "2i", 0.2059, 0.866, 0.8991], ["C", "2i", 0.226, 0.3918, 0.8649], ["C", "2i", 0.2353, 0.5428, 0.7686], ["C", "2i", 0.2601, 0.7497, 0.8868], ["C", "2i", 0.3574, 0.4691, 0.6755], ["C", "2i", 0.3639, 0.3126, 0.7656], ["C", "2i", 0.3796, 0.8397, 0.4228], ["C", "2i", 0.4257, 0.3516, 0.6713], ["C", "2i", 0.4312, 0.1983, 0.7645], ["C", "2i", 0.4424, 0.7281, 0.4231], ["C", "2i", 0.4436, 0.877, 0.329], ["H", "2i", 0.0279, 0.3496, 0.377], ["H", "2i", 0.0305, 0.9799, 0.8179], ["H", "2i", 0.075, 0.5492, 0.9192], ["H", "2i", 0.1149, 0.1551, 0.3547], ["H", "2i", 0.2644, 0.9208, 0.9687], ["H", "2i", 0.2933, 0.8912, 0.4859], ["H", "2i", 0.3546, 0.7265, 0.9481], ["H", "2i", 0.3908, 0.1734, 0.8274], ["H", "2i", 0.3973, 0.4955, 0.6134], ["H", "2i", 0.3977, 0.7044, 0.4864], ["H", "2i", 0.4012, 0.9533, 0.3298], ["O", "2i", 0.1594, 0.3628, 0.9503], ["N", "2i", 0.171, 0.502, 0.8597]]}}, "values": {"formation_energy_eV_per_atom": -0.083, "energy_above_hull_meV_per_atom": 154, "cohesive_energy_eV_per_atom": 5.4, "band_gap_eV": 2.7, "gap_is_direct": false, "least_direct_gap_eV": 2.88, "density_g_per_cm3": 1.44, "volume_Å3_per_atom": 9.12, "magnetic_order": "none", "covalent_groups_of_non_metals_per_formula_unit": {"C15H11NO": 1}, "dimensions_of_bonding": 0, "is_polar": false, "nearest_neighbours_Å": {"H–N": 1.04, "C–H": 1.08, "C–O": 1.24, "C–C": 1.36}, "neighbours": {"C1, C2, C3, C5, C8, C9, C11, C13, C14 and C15": "1 H at 1.08 to 1.09 Å and 2 C at 1.36 to 1.42 Å (C–C–C 120 to 121°)", "C4, C10 and C12": "3 C at 1.40 to 1.47 Å", "C6": "1 O at 1.24 Å, 1 N at 1.37 Å and 1 C at 1.45 Å", "C7": "2 C at 1.36 and 1.47 Å and 1 N at 1.37 Å", "H1, H2, H4, H5, H6, H7, H8, H9, H10 and H11": "1 C at 1.08 to 1.09 Å", "H3": "1 N at 1.04 Å, facing 1 O at 1.76 Å (N–H···O 174°)", "O": "1 C at 1.24 Å", "N": "1 H at 1.04 Å and 2 C at 1.37 Å (C–N–C 125°)"}, "lowest_mixture_of_other_formulas": [{"formula": "C", "share_of_atoms": 0.482}, {"formula": "CH4", "space_group": "I-43m", "share_of_atoms": 0.268, "formation_energy_eV_per_atom": -0.258, "structure_is_from": "the Materials Project"}, {"formula": "NH3·H2O", "space_group": "Pbca", "share_of_atoms": 0.25, "formation_energy_eV_per_atom": -0.675}], "energy_above_that_mixture_meV_per_atom": 154}, "measured": ["Measured at 290 K: a = 3.869 Å, b = 12.017 Å, c = 12.321 Å, α = 106.65°, β = 94.14° and γ = 90.58° (Manivel et al., Acta Crystallographica E, 2009; COD 2220697). The relaxed volume is 6.7% smaller. In the measured cell, the relaxed fractional coordinates put every atom but H within 0.10 Å of its measured place, and every H within 0.27 Å. A measured place of H is often rough, above all where it was found with X-rays, which hardly see H and put it too near the atom that it is bonded to."], "notes_on_the_results": {"notes": ["DFT reaches this structure both by itself and after a learned potential has taken the relaxation's first steps. No distortion of lower symmetry was looked for, except any that an order of spins or orbitals brings, so the crystal may be unstable against one.", "Its volume ends 7% smaller than in the measured structure from which it began. The calculation leaves out thermal and zero-point expansion.", "The strongest bonds, judged by their lengths, form separate C₁₅H₁₁ON groups, and the shortest contact between those is H–O at 1.76 Å. Between atoms other than H it is O–N at 2.80 Å.", "No moments survive from a start with parallel spins.", "The band gap is indirect, from the zone-boundary point k = (0, 0, 0.5) to the zone-boundary point k = (0.5, 0, −0.5). The least direct gap lies at a point near k = (0, 0.19, 0.37). Here k is in the reciprocal axes of the conventional cell."]}, "run_times": {"relaxation_and_ground_state": ["The learned potential PET-MAD, first guess at the structure, which DFT may not use (56 atoms): 29 s on 4 vCPUs (AMD EPYC).", "r²SCAN+rVV10 single point, 2 runs (56 atoms, 20 k-points, spin-polarised): 17 to 30 s each on 16 vCPUs (Intel Xeon).", "r²SCAN+rVV10 relaxation, 5 runs (56 atoms): from 12 s (16 k-points, 4 steps) to 32 s (20 k-points, 12 steps) on 16 vCPUs (Intel Xeon), summing to 1.9 min.", "r²SCAN+rVV10 single point with band energies, 3 runs (56 atoms, 20 k-points): from 13 s (bands at 30 k-points) to 60 s (bands at 105 k-points) on 16 vCPUs (Intel Xeon), summing to 95 s.", "Together these used 70 vCPU-minutes."]}}